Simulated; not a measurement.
{"formula": "ScTa4S8", "space_group": "P6_3/mmc", "property": "band gap", "method": {"name": "HSE06, without phonons or spin–orbit coupling, but for the values that name the coupling", "program": "dft", "known_error": "In our tests HSE06 closed several narrow gaps, of up to 0.3 eV, and an optical one of 0.75 eV. A zero can also be false where the real crystal has a lower symmetry."}, "notes": ["The calculation keeps the crystal's symmetry, so it could miss a gap that needs orbitals or charges to order, or atoms to pair."], "values": {"band_gap_eV": 0.0, "band_gap_with_spin_orbit_eV": 0.0}, "structure": {"cell": {"a": 6.668, "c": 12.943}, "sites": [["Sc", "2a", 0, 0, 0], ["Ta", "2b", 0, 0, 0.25], ["Ta", "6h", 0.4943, 0.9886, 0.25], ["S", "4f", "1/3", "2/3", 0.1273], ["S", "12k", 0.1681, 0.3362, 0.6297]], "relaxed_in": "r²SCAN", "starting_structure": "a guess, made by putting other elements into another crystal's structure, and relaxing or resizing it with learned potentials"}, "ground_state": {"method": "r²SCAN", "program": "dft", "energy_above_hull_meV_per_atom": 0, "band_gap_eV": 0.0, "band_gap_with_spin_orbit_eV": 0.0, "magnetic_order": "none"}, "notes_on_the_results": {"notes": ["When HSE06 is made self-consistent with spin–orbit coupling, there is still no gap."]}, "run_times": {"this_property": ["HSE06 single point with band energies (26 atoms, 48 k-points, bands at 4 k-points): 48 s on 16 vCPUs (AMD EPYC).", "HSE06 single point (26 atoms, 48 k-points): 33 s on 16 vCPUs (AMD EPYC).", "r²SCAN+SOC single point with band energies (26 atoms, 75 k-points, with a search for the band edges over many further k-points): 41 s on 16 vCPUs (AMD EPYC).", "HSE06+SOC single point with band energies (26 atoms, 48 k-points, bands at 3 k-points): 10 min on 16 vCPUs (AMD EPYC).", "Together these used 3.2 vCPU-hours."]}}